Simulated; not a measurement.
{"material": "amorphous SiO₂/largely crystalline HfO₂ with an oxide layer of 50% Hg and 50% La", "family": "dipole layers between amorphous silica and largely crystalline hafnia", "design": {"dopant": "La", "codopant": "Hg", "share": 50}, "added_cations_1e14_per_cm2": {"Hg": 3.63, "La": 3.63}, "method": "Learned potentials made this structure. NEP89 quenched the two films, and PET-MAD relaxed them, and then, with every mass set to 25 u, melted the middle of the stack at 5000 K, held it at 3200 K for 4.5 ps, cooled it to 1400 K in 9 ps and then to 100 K, and relaxed it. r²SCAN at 500 eV (PAW, Γ point, dipole correction) then relaxed it for up to 12 steps, towards 0.12 eV/Å. Atoms tagged 0 stayed where the potentials put them, and those tagged 2 moved as one body. The undoped stacks' and crystalline oxides' values were calculated beforehand in the DFT code, with the same PAW files. A threshold shift is the vacuum step of a blank, which is the same stack with a layer of HfO₂, less this stack's.", "check_against_measurements": "This method missed its check: for six elements, differences between mean shifts were 0.32 V off, where 0.25 was allowed and predicting no change gives 0.44. That supports a large change's direction, and not its size. The other quantities are unchecked. No measured shift was compared for Hg.", "limits": "There is no silicon channel, gate metal or fixed charge, and the layer was put at the interface by hand. The potentials have no explicit long-range electrostatics. PET-MAD's energies favour large dipoles more than r²SCAN's do, so it probably exaggerates differences between layers. The slab's free faces can set its gap. The melt's height is fixed by an assumed volume for each oxide, which the added thickness mostly repeats.", "note": "This is one small glass. Its step scatters from glass to glass by 0.6 to 1.2 V, depending on the layer, so only the mean of many is a prediction. A state's shares are as the DFT code divides it among the atoms, and another division would give other shares.", "zero_of_the_shifts": "The blank only adds HfO₂ to HfO₂, which should shift nothing, yet its vacuum step lies 0.26 ± 0.05 V from that of the stack with no layer, for an unknown cause. So the zero of these shifts is unsure by about that much, and those from the blank were mostly more negative than the measured ones.", "left_out_of_the_mean_because": "the gap was under 0.2 eV", "r2SCAN": {"vacuum_step_hafnia_less_silica_eV": -0.884, "slab_gap_eV": 0.032, "highest_filled_state_shares": {"O": 0.92, "Si": 0.01, "Hf": 0.02, "La": 0.01, "Hg": 0.04}, "lowest_empty_state_shares": {"O": 0.94, "Si": 0.0, "Hf": 0.03, "La": 0.01, "Hg": 0.02}, "threshold_shift_V": -0.411, "largest_force_left_eV_per_angstrom": 0.615, "dopants": {"Hg": {"effective_coordination_number": 1.64, "oxygen_bond_angstrom": 2.07, "share_of_its_oxygens_on_Si": 0.71, "share_of_its_oxygens_on_Hf": 0.29}, "La": {"effective_coordination_number": 5.12, "oxygen_bond_angstrom": 2.429, "share_of_its_oxygens_on_Si": 0.53, "share_of_its_oxygens_on_Hf": 0.63}}, "Si_O_Si_bridges": 41, "oxygens_on_one_Si": 14, "O_O_bonds": 0}, "structure_from_the_learned_potentials": {"cell_angstrom": [10.5, 10.5, 29.0], "elements": "O O Si O O O O Si O O O Si O O O Si O Si Si O O O O O O O Si O Si Si O O O Si O O Si O Si O Si O O O O Si O O Si O Si O O O O Si O O Si O O Si Si O O Si Si O Si Si O O O O Hf O O O O O O O O O Hf Hf O Hf Hf O O Hf O Hf O O O Hf O Hf Hf O O O O O O Hf Hf O O O Hf Hf O O Hf O Hf O O Hf O O O Hf O O O O Hf Hf O Hf O O O Hf O O O O Hf Hf O La Hg O O O La O Hg O Hg O O Hg La O La O", "tags": "100010011000011001001011001001101010111110011001111100111000010011110011221211122212221211122112112121212221221112121211222212211112221121112121111111111111111111", "positions_angstrom": [[6.546, 8.951, 9.775], [10.329, 9.98, 5.345], [3.38, 1.358, 6.048], [6.757, 5.049, 8.242], [1.092, 9.892, 9.676], [6.169, 8.656, 5.545], [4.841, 9.188, 7.727], [2.42, 9.22, 14.215], [9.049, 7.916, 16.67], [3.032, 5.545, 5.12], [8.821, 7.913, 5.421], [7.364, 7.682, 6.088], [7.902, 3.769, 6.273], [8.413, 7.002, 10.071], [3.314, 1.388, 10.204], [0.332, 0.782, 6.163], [10.494, 8.426, 7.453], [4.313, 1.982, 9.011], [10.331, 9.633, 8.542], [9.469, 2.91, 8.269], [10.3, 3.304, 11.028], [4.723, 3.605, 8.869], [5.335, 5.837, 10.258], [5.504, 0.84, 9.18], [10.488, 4.592, 6.565], [1.016, 7.548, 5.154], [0.096, 3.233, 9.428], [3.54, 8.05, 5.782], [9.413, 3.357, 6.708], [4.205, 8.735, 11.917], [9.571, 1.85, 12.989], [0.295, 0.471, 7.767], [1.197, 2.1, 9.258], [10.304, 8.426, 5.823], [3.611, 8.786, 15.178], [1.853, 0.997, 5.728], [1.736, 0.857, 10.151], [7.603, 0.193, 13.302], [2.401, 3.401, 14.565], [6.509, 9.18, 15.217], [0.381, 2.338, 12.257], [9.912, 2.078, 5.841], [6.963, 6.157, 5.785], [6.584, 3.576, 10.733], [0.778, 4.676, 9.035], [3.625, 4.202, 5.886], [1.872, 6.428, 7.285], [1.251, 8.12, 13.87], [7.861, 8.223, 9.215], [4.154, 9.27, 10.372], [5.953, 4.482, 9.569], [1.146, 1.061, 11.638], [3.558, 1.579, 7.655], [3.666, 2.724, 5.196], [4.003, 3.121, 14.485], [5.24, 9.707, 9.232], [2.308, 5.029, 14.735], [4.324, 0.111, 5.581], [2.386, 6.914, 5.802], [5.187, 4.408, 6.254], [7.48, 7.823, 7.688], [6.233, 9.95, 13.811], [4.714, 9.126, 6.126], [2.556, 3.998, 7.109], [5.201, 0.676, 14.032], [8.523, 1.303, 14.085], [4.641, 5.698, 11.729], [1.421, 3.042, 13.276], [6.7, 4.818, 6.631], [1.29, 4.928, 7.521], [7.047, 6.083, 15.635], [8.93, 9.486, 9.248], [6.259, 5.76, 23.816], [1.008, 8.514, 22.055], [0.475, 1.112, 16.287], [1.0, 5.786, 21.864], [4.198, 4.553, 17.993], [9.919, 7.069, 19.505], [9.371, 0.552, 15.237], [4.512, 8.516, 22.043], [4.511, 0.541, 21.858], [6.259, 0.51, 23.811], [5.75, 5.439, 12.949], [2.756, 5.762, 23.81], [9.761, 9.634, 22.353], [8.007, 1.797, 23.448], [2.74, 9.797, 20.241], [8.007, 7.046, 23.445], [1.014, 0.543, 19.718], [2.69, 1.808, 19.989], [9.769, 1.73, 19.922], [4.508, 1.799, 23.442], [4.507, 3.265, 22.053], [4.419, 0.618, 19.708], [8.598, 4.913, 17.844], [9.758, 8.199, 23.88], [6.022, 1.906, 19.977], [7.798, 0.876, 19.758], [6.256, 8.201, 23.867], [2.676, 3.342, 18.623], [4.508, 7.051, 23.437], [9.724, 2.859, 16.486], [6.256, 2.951, 23.877], [4.443, 9.854, 18.132], [1.004, 3.262, 22.052], [9.756, 5.757, 23.816], [8.014, 8.511, 22.055], [9.388, 8.808, 18.51], [9.754, 4.381, 22.345], [9.755, 2.949, 23.873], [6.473, 4.756, 19.942], [7.856, 2.507, 18.464], [9.817, 3.25, 18.54], [2.755, 4.382, 22.345], [2.404, 7.161, 19.126], [2.762, 8.2, 23.867], [8.173, 5.863, 19.599], [9.762, 0.508, 23.824], [8.216, 4.145, 15.917], [2.6, 4.494, 20.262], [2.756, 2.95, 23.872], [2.761, 9.633, 22.342], [8.014, 0.535, 21.868], [4.51, 5.786, 21.86], [9.722, 4.544, 20.218], [1.007, 1.797, 23.444], [2.763, 0.509, 23.809], [7.959, 10.134, 18.237], [4.347, 2.021, 18.054], [6.138, 9.852, 20.287], [6.942, 7.767, 16.609], [6.258, 4.382, 22.347], [8.005, 3.258, 22.053], [1.005, 7.048, 23.444], [0.408, 10.083, 17.801], [1.044, 1.97, 18.152], [8.006, 5.785, 21.864], [1.119, 5.906, 19.73], [3.783, 4.362, 11.884], [7.446, 7.502, 18.667], [1.004, 0.539, 21.864], [1.018, 4.545, 18.23], [6.265, 9.634, 22.342], [5.943, 3.377, 18.498], [9.85, 9.744, 20.259], [4.644, 5.381, 15.85], [7.776, 5.521, 13.214], [1.763, 0.015, 15.023], [3.893, 7.132, 11.997], [7.616, 2.604, 14.49], [4.145, 0.4, 16.123], [1.967, 2.502, 15.85], [10.11, 6.528, 11.189], [6.309, 3.753, 16.542], [1.286, 5.768, 12.98], [5.661, 8.99, 12.616], [3.03, 9.524, 12.71], [10.356, 7.977, 15.236], [4.496, 7.762, 19.319], [9.323, 5.074, 14.416], [5.452, 2.794, 12.723], [5.137, 7.201, 17.174]]}, "structure_after_r2SCAN": {"cell_angstrom": [10.5, 10.5, 29.0], "elements": "O O Si O O O O Si O O O Si O O O Si O Si Si O O O O O O O Si O Si Si O O O Si O O Si O Si O Si O O O O Si O O Si O Si O O O O Si O O Si O O Si Si O O Si Si O Si Si O O O O Hf O O O O O O O O O Hf Hf O Hf Hf O O Hf O Hf O O O Hf O Hf Hf O O O O O O Hf Hf O O O Hf Hf O O Hf O Hf O O Hf O O O Hf O O O O Hf Hf O Hf O O O Hf O O O O Hf Hf O La Hg O O O La O Hg O Hg O O Hg La O La O", "tags": "100010011000011001001011001001101010111110011001111100111000010011110011221211122212221211122112112121212221221112121211222212211112221121112121111111111111111111", "positions_angstrom": [[6.487, 9.024, 9.785], [10.329, 9.98, 5.345], [3.38, 1.358, 6.048], [6.757, 5.049, 8.242], [1.041, 9.975, 9.735], [6.169, 8.656, 5.545], [4.841, 9.188, 7.727], [1.732, 9.491, 13.801], [8.452, 8.074, 16.304], [3.032, 5.545, 5.12], [8.821, 7.913, 5.421], [7.364, 7.682, 6.088], [7.902, 3.769, 6.273], [8.118, 6.951, 10.096], [3.278, 1.485, 10.267], [0.332, 0.782, 6.163], [10.494, 8.426, 7.453], [4.273, 1.998, 9.012], [10.331, 9.633, 8.542], [9.469, 2.91, 8.269], [10.075, 3.379, 10.958], [4.723, 3.605, 8.869], [5.043, 5.909, 10.163], [5.453, 0.87, 9.215], [10.488, 4.592, 6.565], [1.016, 7.548, 5.154], [0.059, 3.289, 9.415], [3.54, 8.05, 5.782], [9.413, 3.357, 6.708], [3.741, 8.76, 11.717], [9.054, 1.696, 12.581], [0.295, 0.471, 7.767], [1.172, 2.164, 9.29], [10.304, 8.426, 5.823], [2.816, 8.919, 14.823], [1.853, 0.997, 5.728], [1.671, 0.938, 10.217], [7.047, 0.183, 13.031], [1.786, 3.522, 14.548], [5.822, 9.453, 15.081], [-0.041, 2.358, 12.191], [9.912, 2.078, 5.841], [6.963, 6.157, 5.785], [6.516, 3.826, 10.734], [0.763, 4.714, 9.033], [3.625, 4.202, 5.886], [1.872, 6.428, 7.285], [0.468, 8.553, 13.356], [7.771, 8.246, 9.219], [3.959, 9.298, 10.194], [5.831, 4.636, 9.511], [1.052, 1.262, 11.682], [3.558, 1.579, 7.655], [3.666, 2.724, 5.196], [3.316, 3.108, 14.237], [5.179, 9.736, 9.213], [1.794, 5.148, 14.672], [4.324, 0.111, 5.581], [2.386, 6.914, 5.802], [5.187, 4.408, 6.254], [7.48, 7.823, 7.688], [5.661, 10.035, 13.575], [4.714, 9.126, 6.126], [2.556, 3.998, 7.109], [4.596, 0.747, 13.641], [7.966, 1.338, 13.733], [4.187, 5.744, 11.573], [0.634, 3.127, 13.456], [6.7, 4.818, 6.631], [1.29, 4.928, 7.521], [6.509, 6.263, 15.313], [8.952, 9.402, 9.29], [5.489, 5.916, 23.44], [0.239, 8.67, 21.68], [-0.156, 1.29, 15.987], [0.231, 5.942, 21.489], [3.508, 4.667, 17.53], [9.205, 7.206, 19.116], [8.771, 0.66, 14.962], [3.743, 8.672, 21.668], [3.742, 0.697, 21.483], [5.49, 0.666, 23.436], [5.137, 5.402, 12.874], [1.987, 5.917, 23.434], [8.992, 9.79, 21.978], [7.238, 1.953, 23.073], [1.97, 9.998, 19.849], [7.238, 7.202, 23.07], [0.228, 0.739, 19.38], [1.958, 1.983, 19.597], [8.977, 1.909, 19.604], [3.739, 1.954, 23.067], [3.738, 3.42, 21.678], [3.7, 0.785, 19.334], [7.832, 5.027, 17.496], [8.989, 8.354, 23.505], [5.319, 2.066, 19.598], [7.078, 0.999, 19.371], [5.487, 8.357, 23.492], [1.943, 3.478, 18.111], [3.739, 7.207, 23.062], [9.072, 3.041, 16.104], [5.487, 3.107, 23.502], [3.718, 9.96, 17.813], [0.235, 3.418, 21.677], [8.986, 5.913, 23.44], [7.245, 8.667, 21.68], [8.741, 8.948, 18.15], [8.984, 4.536, 21.97], [8.986, 3.105, 23.498], [5.723, 4.913, 19.521], [7.128, 2.569, 18.012], [9.058, 3.404, 18.188], [1.986, 4.538, 21.97], [1.701, 7.336, 18.927], [1.992, 8.356, 23.491], [7.44, 5.995, 19.254], [8.992, 0.664, 23.449], [7.549, 4.311, 15.515], [1.871, 4.608, 19.845], [1.986, 3.106, 23.497], [1.992, 9.789, 21.966], [7.245, 0.691, 21.492], [3.74, 5.942, 21.485], [8.989, 4.702, 19.849], [0.237, 1.953, 23.069], [1.994, 0.665, 23.434], [7.238, 10.208, 17.873], [3.668, 2.138, 17.683], [5.376, 9.995, 19.9], [6.354, 7.935, 16.316], [5.489, 4.538, 21.972], [7.236, 3.413, 21.678], [0.236, 7.204, 23.069], [-0.271, 10.25, 17.444], [0.223, 2.137, 17.878], [7.236, 5.941, 21.488], [0.37, 6.02, 19.374], [3.23, 4.456, 11.544], [6.758, 7.656, 18.336], [0.234, 0.695, 21.488], [0.269, 4.712, 17.844], [5.496, 9.789, 21.967], [5.236, 3.519, 18.076], [9.094, 9.913, 19.882], [4.144, 5.572, 15.352], [7.486, 4.866, 12.301], [1.187, 0.36, 14.614], [3.373, 7.165, 11.753], [7.092, 2.668, 14.08], [3.555, 0.473, 15.785], [1.457, 2.737, 15.931], [9.891, 6.623, 11.072], [5.654, 3.876, 16.096], [1.0, 5.924, 12.849], [5.142, 8.91, 12.532], [2.515, 9.628, 12.334], [9.64, 8.314, 14.767], [3.864, 7.87, 18.97], [8.57, 5.213, 13.965], [4.726, 2.812, 12.475], [4.518, 7.366, 16.785]]}, "run_times": ["melt and quench of 2 cells with the learned potential PET-MAD, 64 runs (162 atoms): 2,483 to 5,645 s each on 4 vCPUs (AMD EPYC, Intel Xeon).", "r²SCAN relaxation, 117 runs (162 atoms): 129 to 1,489 s each on 16 vCPUs (AMD EPYC, Intel Xeon).", "HSE06 single point, 3 runs (162 atoms): 426 to 849 s each on 16 vCPUs (AMD EPYC, Intel Xeon)."]}